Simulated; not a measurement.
{"material": "amorphous SiO₂/largely crystalline HfO₂ with an oxide layer of 50% Ca and 50% Sc", "family": "dipole layers between amorphous silica and largely crystalline hafnia", "design": {"dopant": "Sc", "codopant": "Ca", "share": 50}, "added_cations_1e14_per_cm2": {"Ca": 3.63, "Sc": 3.63}, "method": "Learned potentials made this structure. NEP89 quenched the two films, and PET-MAD relaxed them, and then, with every mass set to 25 u, melted the middle of the stack at 5000 K, held it at 3200 K for 4.5 ps, cooled it to 1400 K in 9 ps and then to 100 K, and relaxed it. r²SCAN at 500 eV (PAW, Γ point, dipole correction) then relaxed it for up to 12 steps, towards 0.12 eV/Å. Atoms tagged 0 stayed where the potentials put them, and those tagged 2 moved as one body. The undoped stacks' and crystalline oxides' values were calculated beforehand in the DFT code, with the same PAW files. A threshold shift is the vacuum step of a blank, which is the same stack with a layer of HfO₂, less this stack's.", "check_against_measurements": "This method missed its check: for six elements, differences between mean shifts were 0.32 V off, where 0.25 was allowed and predicting no change gives 0.44. That supports a large change's direction, and not its size. The other quantities are unchecked. No measured shift was compared for Ca. Measured with Sc alone, in other stacks: −0.05 V for a whole film of its oxide, with fixed charge taken out (Adachi et al., ECS Transactions 11(4), 157, 2007).", "limits": "There is no silicon channel, gate metal or fixed charge, and the layer was put at the interface by hand. The potentials have no explicit long-range electrostatics. PET-MAD's energies favour large dipoles more than r²SCAN's do, so it probably exaggerates differences between layers. The slab's free faces can set its gap. The melt's height is fixed by an assumed volume for each oxide, which the added thickness mostly repeats.", "note": "This is one small glass. Its step scatters from glass to glass by 0.6 to 1.2 V, depending on the layer, so only the mean of many is a prediction. A state's shares are as the DFT code divides it among the atoms, and another division would give other shares.", "zero_of_the_shifts": "The blank only adds HfO₂ to HfO₂, which should shift nothing, yet its vacuum step lies 0.26 ± 0.05 V from that of the stack with no layer, for an unknown cause. So the zero of these shifts is unsure by about that much, and those from the blank were mostly more negative than the measured ones.", "threshold_shift_of_all_cells_V": {"mean": -0.496, "standard_error": 0.076, "cells": 128, "mean_from_the_stack_with_no_layer": -0.231}, "r2SCAN": {"vacuum_step_hafnia_less_silica_eV": -1.357, "slab_gap_eV": 3.872, "highest_filled_state_shares": {"Si": 0.03, "O": 0.94, "Hf": 0.0, "Sc": 0.0, "Ca": 0.02}, "lowest_empty_state_shares": {"Si": 0.0, "O": 0.39, "Hf": 0.61, "Sc": 0.0, "Ca": 0.0}, "threshold_shift_V": -0.664, "largest_force_left_eV_per_angstrom": 0.166, "dopants": {"Ca": {"effective_coordination_number": 4.6, "oxygen_bond_angstrom": 2.335, "share_of_its_oxygens_on_Si": 0.48, "share_of_its_oxygens_on_Hf": 0.67}, "Sc": {"effective_coordination_number": 4.55, "oxygen_bond_angstrom": 2.052, "share_of_its_oxygens_on_Si": 0.29, "share_of_its_oxygens_on_Hf": 0.65}}, "Si_O_Si_bridges": 43, "oxygens_on_one_Si": 10, "O_O_bonds": 0}, "structure_from_the_learned_potentials": {"cell_angstrom": [10.5, 10.5, 29.0], "elements": "Si O O Si O O Si O O O O O O O O O O O Si Si O Si O O O O Si Si O O Si O O Si Si O Si O Si Si O O O O Si Si O O O O O O O Si Si O O O Si Si Si O O Si O O O Si O O O Si O Hf Hf O Hf O O O Hf O O Hf O O O O O O Hf Hf Hf O O O O Hf O Hf Hf O O Hf Hf O O Hf O Hf Hf O Hf O Hf O Hf O O O O O Hf O O Hf O O O Hf O O O O O O O O O O O Hf O Hf O O O Sc O O O O Ca O Ca Ca O Ca Sc O Sc Sc", "tags": "110110010111001001101111011001000100010100000111100100100011011010001010111222122112212221121211222211121221122221121111221122121121211221221112111111111111111111", "positions_angstrom": [[4.345, 10.465, 11.795], [3.191, 6.502, 10.113], [6.627, 9.704, 5.623], [10.059, 1.084, 11.391], [8.289, 6.726, 12.194], [6.718, 4.893, 7.817], [4.509, 2.993, 8.53], [5.883, 2.931, 9.388], [7.6, 8.615, 7.915], [0.15, 0.814, 12.875], [5.945, 5.88, 12.185], [7.143, 9.69, 10.323], [5.556, 5.339, 5.48], [1.045, 4.351, 6.141], [4.144, 10.002, 10.217], [8.348, 3.036, 8.48], [1.243, 9.675, 5.754], [7.572, 4.726, 10.383], [1.76, 6.376, 10.918], [0.204, 8.68, 6.531], [3.805, 9.495, 12.959], [7.392, 10.456, 11.729], [2.372, 3.22, 13.5], [1.062, 7.834, 10.585], [4.457, 6.346, 7.6], [8.423, 1.161, 11.433], [5.375, 4.754, 13.186], [7.862, 9.688, 6.7], [9.864, 2.401, 6.444], [0.778, 5.138, 10.321], [4.021, 10.445, 8.64], [7.293, 3.114, 6.032], [2.915, 6.08, 5.507], [0.969, 3.529, 10.068], [3.371, 5.82, 8.662], [4.822, 3.277, 6.951], [7.117, 3.914, 9.061], [0.05, 10.339, 10.397], [1.555, 5.878, 6.396], [7.205, 6.103, 11.182], [3.652, 4.265, 9.08], [3.831, 10.454, 5.519], [1.917, 5.953, 7.978], [3.85, 1.557, 8.729], [6.113, 4.17, 6.478], [3.205, 2.924, 12.128], [6.753, 7.137, 10.005], [1.875, 6.058, 12.483], [5.883, 0.42, 12.119], [1.891, 1.73, 6.372], [5.171, 9.845, 7.658], [2.359, 3.174, 10.815], [8.015, 0.734, 7.189], [0.844, 2.901, 6.877], [7.954, 4.592, 14.744], [9.223, 9.119, 6.022], [2.683, 10.059, 7.804], [0.941, 3.118, 8.49], [0.078, 8.832, 9.756], [7.632, 8.396, 9.508], [2.395, 0.167, 6.318], [6.546, 3.972, 14.036], [1.132, 9.73, 14.893], [8.362, 2.306, 7.01], [3.452, 1.313, 12.122], [4.749, 7.971, 5.601], [0.517, 7.113, 6.139], [4.431, 6.442, 5.985], [9.154, 8.102, 9.929], [0.293, 8.938, 8.138], [10.418, 2.546, 10.789], [5.069, 9.499, 6.059], [1.932, 6.981, 18.688], [6.364, 2.001, 19.382], [9.009, 0.261, 17.918], [3.612, 9.06, 21.701], [4.729, 7.312, 21.989], [6.094, 0.309, 23.462], [2.027, 4.072, 19.154], [3.61, 5.565, 21.701], [4.727, 0.311, 21.987], [3.952, 0.24, 15.792], [4.928, 3.699, 19.859], [7.393, 9.054, 23.09], [3.612, 2.063, 21.699], [10.21, 7.331, 19.929], [8.862, 5.558, 21.701], [6.138, 2.055, 21.503], [8.537, 0.305, 23.512], [7.757, 1.868, 17.867], [0.971, 8.094, 15.877], [2.144, 9.059, 23.094], [0.636, 5.563, 19.338], [3.288, 3.812, 23.513], [2.728, 9.393, 18.652], [7.372, 4.012, 19.164], [8.537, 3.803, 23.511], [4.726, 3.813, 21.987], [8.542, 7.306, 23.518], [7.389, 2.054, 23.088], [4.002, 0.317, 17.817], [0.017, 8.876, 17.533], [2.646, 1.698, 18.363], [2.141, 2.061, 23.089], [3.781, 7.498, 18.062], [0.845, 3.811, 23.463], [8.863, 9.054, 21.7], [0.941, 8.87, 19.344], [7.957, 3.772, 16.165], [9.981, 7.306, 21.993], [9.977, 3.806, 21.988], [0.892, 9.05, 21.51], [7.392, 5.555, 23.09], [0.019, 0.236, 19.638], [6.536, 9.026, 19.302], [3.293, 7.313, 23.52], [1.034, 2.239, 19.359], [9.872, 5.44, 17.783], [6.131, 8.548, 14.814], [5.044, 0.354, 19.735], [6.14, 9.052, 21.506], [6.1, 7.306, 23.463], [2.513, 4.948, 14.615], [1.062, 6.242, 15.099], [6.095, 3.809, 23.461], [2.141, 5.561, 23.093], [5.147, 9.018, 17.78], [0.888, 2.055, 21.505], [7.63, 0.27, 19.675], [8.919, 3.647, 17.928], [6.139, 5.556, 21.505], [9.524, 8.156, 14.866], [0.89, 5.555, 21.507], [10.084, 3.762, 19.865], [10.302, 2.146, 17.809], [3.287, 0.312, 23.512], [8.861, 2.054, 21.697], [7.26, 7.063, 19.022], [0.85, 7.306, 23.468], [0.846, 0.311, 23.463], [7.803, 9.23, 17.723], [6.034, 5.552, 19.422], [4.85, 7.37, 19.89], [9.977, 0.305, 21.988], [7.714, 6.149, 15.127], [8.088, 9.629, 12.952], [2.868, 4.02, 16.254], [9.664, 10.17, 14.307], [5.19, 2.062, 17.659], [8.835, 0.538, 15.857], [9.248, 4.295, 13.902], [4.347, 5.493, 14.18], [10.204, 6.089, 13.207], [4.626, 3.664, 12.233], [8.476, 7.225, 17.083], [2.273, 0.917, 14.125], [4.65, 5.631, 17.929], [6.829, 1.8, 15.825], [3.669, 3.647, 18.009], [3.044, 7.868, 16.157], [7.637, 7.786, 13.919], [4.311, 8.968, 14.859]]}, "structure_after_r2SCAN": {"cell_angstrom": [10.5, 10.5, 29.0], "elements": "Si O O Si O O Si O O O O O O O O O O O Si Si O Si O O O O Si Si O O Si O O Si Si O Si O Si Si O O O O Si Si O O O O O O O Si Si O O O Si Si Si O O Si O O O Si O O O Si O Hf Hf O Hf O O O Hf O O Hf O O O O O O Hf Hf Hf O O O O Hf O Hf Hf O O Hf Hf O O Hf O Hf Hf O Hf O Hf O Hf O O O O O Hf O O Hf O O O Hf O O O O O O O O O O O Hf O Hf O O O Sc O O O O Ca O Ca Ca O Ca Sc O Sc Sc", "tags": "110110010111001001101111011001000100010100000111100100100011011010001010111222122112212221121211222211121221122221121111221122121121211221221112111111111111111111", "positions_angstrom": [[4.266, 10.423, 11.783], [3.173, 6.506, 10.116], [6.627, 9.704, 5.623], [9.955, 1.092, 11.354], [8.46, 6.471, 12.098], [6.718, 4.893, 7.817], [4.509, 2.993, 8.53], [5.883, 2.936, 9.385], [7.6, 8.615, 7.915], [0.011, 0.738, 12.825], [6.008, 5.909, 12.176], [6.91, 9.68, 10.205], [5.556, 5.339, 5.48], [1.045, 4.351, 6.141], [4.096, 10.012, 10.202], [8.348, 3.036, 8.48], [1.243, 9.675, 5.754], [7.609, 4.64, 10.393], [1.74, 6.446, 10.93], [0.204, 8.68, 6.531], [3.577, 9.348, 12.743], [7.273, 10.336, 11.64], [2.131, 3.299, 13.288], [1.046, 7.869, 10.505], [4.457, 6.346, 7.6], [8.319, 1.041, 11.364], [5.127, 4.811, 13.007], [7.862, 9.688, 6.7], [9.864, 2.401, 6.444], [0.82, 5.071, 10.407], [4.021, 10.445, 8.64], [7.293, 3.114, 6.032], [2.915, 6.08, 5.507], [0.934, 3.464, 10.053], [3.371, 5.82, 8.662], [4.822, 3.277, 6.951], [7.117, 3.914, 9.061], [0.078, 10.453, 10.309], [1.555, 5.878, 6.396], [7.271, 6.029, 11.139], [3.652, 4.265, 9.08], [3.831, 10.454, 5.519], [1.917, 5.953, 7.978], [3.85, 1.557, 8.729], [6.113, 4.17, 6.478], [3.07, 2.891, 12.043], [6.831, 7.076, 9.981], [1.774, 6.184, 12.498], [5.81, 0.315, 12.184], [1.891, 1.73, 6.372], [5.171, 9.845, 7.658], [2.285, 2.865, 10.663], [8.015, 0.734, 7.189], [0.844, 2.901, 6.877], [7.531, 4.136, 14.515], [9.223, 9.119, 6.022], [2.683, 10.059, 7.804], [0.941, 3.118, 8.49], [0.066, 8.912, 9.745], [7.597, 8.413, 9.497], [2.395, 0.167, 6.318], [6.052, 3.774, 13.833], [0.892, 9.289, 14.581], [8.362, 2.306, 7.01], [3.487, 1.319, 12.232], [4.749, 7.971, 5.601], [0.517, 7.113, 6.139], [4.431, 6.442, 5.985], [9.109, 8.286, 10.009], [0.293, 8.938, 8.138], [10.278, 2.634, 10.853], [5.069, 9.499, 6.059], [1.571, 6.282, 18.428], [5.925, 1.337, 18.995], [8.583, -0.407, 17.6], [3.152, 8.346, 21.301], [4.269, 6.598, 21.59], [5.634, -0.405, 23.062], [1.623, 3.346, 18.802], [3.15, 4.851, 21.301], [4.267, -0.404, 21.587], [3.601, -0.465, 15.468], [4.492, 3.014, 19.463], [6.933, 8.34, 22.69], [3.152, 1.348, 21.299], [9.77, 6.618, 19.513], [8.402, 4.844, 21.302], [5.678, 1.34, 21.104], [8.077, -0.41, 23.112], [7.327, 1.2, 17.51], [0.527, 7.608, 15.457], [1.684, 8.345, 22.694], [0.248, 4.846, 18.966], [2.828, 3.098, 23.114], [2.294, 8.686, 18.181], [6.958, 3.319, 18.824], [8.077, 3.089, 23.111], [4.267, 3.099, 21.587], [8.082, 6.592, 23.118], [6.929, 1.34, 22.688], [3.586, -0.371, 17.446], [-0.371, 8.228, 17.196], [2.204, 1.018, 17.899], [1.681, 1.347, 22.689], [3.378, 6.788, 17.678], [0.385, 3.097, 23.063], [8.404, 8.34, 21.301], [0.55, 8.148, 18.981], [7.476, 3.204, 15.865], [9.521, 6.592, 21.593], [9.517, 3.092, 21.588], [0.432, 8.335, 21.11], [6.932, 4.841, 22.69], [-0.404, -0.466, 19.271], [6.103, 8.343, 18.912], [2.833, 6.599, 23.12], [0.62, 1.531, 18.965], [9.508, 4.705, 17.416], [5.873, 8.263, 14.395], [4.602, -0.346, 19.344], [5.68, 8.338, 21.106], [5.64, 6.592, 23.064], [2.308, 4.978, 14.54], [0.466, 5.708, 14.78], [5.635, 3.095, 23.062], [1.681, 4.847, 22.693], [4.727, 8.3, 17.382], [0.428, 1.34, 21.106], [7.193, -0.407, 19.313], [8.502, 2.957, 17.571], [5.679, 4.842, 21.105], [9.179, 7.877, 14.692], [0.43, 4.841, 21.108], [9.661, 3.048, 19.481], [9.89, 1.461, 17.433], [2.828, -0.402, 23.112], [8.401, 1.339, 21.298], [6.867, 6.402, 18.717], [0.39, 6.591, 23.069], [0.386, -0.403, 23.063], [7.39, 8.56, 17.355], [5.648, 4.874, 19.037], [4.411, 6.67, 19.5], [9.518, -0.409, 21.588], [7.462, 5.708, 14.934], [7.958, 9.336, 12.707], [2.536, 3.686, 15.96], [9.459, 9.853, 14.052], [4.768, 1.396, 17.274], [8.453, 0.006, 15.567], [8.702, 3.678, 13.574], [4.148, 5.664, 13.958], [10.102, 4.989, 12.656], [4.338, 3.869, 11.949], [8.255, 6.585, 16.895], [2.072, 0.581, 13.987], [4.308, 4.962, 17.542], [6.42, 1.106, 15.447], [3.271, 2.987, 17.637], [2.624, 6.99, 15.714], [7.473, 7.398, 13.736], [4.021, 8.279, 14.426]]}, "run_times": ["melt and quench of 2 cells with the learned potential PET-MAD, 64 runs (162 atoms): 2,606 to 8,072 s each on 4 vCPUs (AMD EPYC, Intel Xeon).", "r²SCAN relaxation, 128 runs (162 atoms): 84 to 991 s each on 16 vCPUs (AMD EPYC, Intel Xeon).", "HSE06 single point, 4 runs (162 atoms): 425 to 813 s each on 16 vCPUs (AMD EPYC, Intel Xeon)."]}